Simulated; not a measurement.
{"formula": "CaNiCu", "space_group": "Cm", "property": "orbital make-up of the electronic states", "method": {"name": "r²SCAN, with Löwdin's projections of the states", "program": "our DFT code", "known_error": "In our tests on 61 crystals, our DFT code and VASP agreed within 0.05 eV on a centre and 1 point on a share nine times in ten, but another choice of orbitals often changes a share by 10 to 60% of itself, and typically moves a centre by 0.1 eV, or by 0.3 for an early metal's d and 0.7 for a metal's p."}, "notes": ["Our DFT code projects the states on free atoms' orbitals, made orthogonal by Löwdin's method, and our own script averages over energy, so counts and shares are approximate.", "A shell's centre is the mean energy of the middle 80% of its filled states, over all its element's atoms, and its marks are the means around their 10% and 90% points. Its count includes its share of the bonds, so a formally empty shell has one too.", "Energies are from the Fermi level, and states are counted down to −12 eV. A shell may have gaps between its marks, so its centre is a mean and needn't be a level. Weight in a distant band can pull a mark far out, and the centre too.", "Densities of states are of both spins, and are converged to about 5%, except beside narrow peaks and in dips. Those at the Fermi level are averaged over about 0.1 eV, so beside a steep edge they take in its tail.", "The rest of the states lies in shells that aren't named, such as most elements' outer s, or in no orbital, as between the atoms. Most metals' empty p shells aren't projected on, so their neighbours' counts and shares take in part of that weight.", "The empty d shell of Ca is projected on for the shares, and not for the counts.", "The d shell of Ca is wide enough to take in part of the neighbours' states, so its weight at the Fermi level can be too high."], "caution": "The crystal's structure or ground state is in some doubt; see the notes after the results.", "structure": {"cell": {"a": 9.918, "b": 4.052, "c": 5.079, "beta": 92.37}, "sites": [["Ca", "2a", 0, 0, 0], ["Ca", "2a", 0.4223, 0, 0.4999], ["Ni", "2a", 0.1519, 0, 0.5157], ["Ni", "2a", 0.7079, 0, 0.7452], ["Cu", "2a", 0.2703, 0, 0.9886], ["Cu", "2a", 0.7077, 0, 0.2507]], "relaxed_in": "r²SCAN", "starting_structure": "a calculated one from the Alexandria database"}, "values": {"filled_shells": {"Ni 3d": {"electrons_per_atom": 9.0, "centre_eV": -1.58, "lower_mark_eV": -3.1, "upper_mark_eV": -0.7}, "Cu 3d": {"electrons_per_atom": 9.8, "centre_eV": -3.13, "lower_mark_eV": -3.9, "upper_mark_eV": -1.9}}, "states_at_the_fermi_level_per_eV_per_atom": 0.49, "mean_states_per_eV_per_atom_in_ranges_from_the_fermi_level": {"−1.5 to 0 eV": 1.25, "−0.3 to 0 eV": 0.5, "0 to 0.3 eV": 0.48, "0 to 1.5 eV": 0.55}, "shares_at_the_fermi_level_percent": {"Ni 3d": 43, "Ca 3d": 18, "Cu 3d": 6, "the rest": 33}, "states_at_the_fermi_level_per_eV_per_atom_of_its_element": {"Ca 3d": 0.27, "Ni 3d": 0.64, "Cu 3d": 0.082}}, "ground_state": {"method": "r²SCAN", "program": "our DFT code", "energy_above_hull_meV_per_atom": 38, "magnetic_order": "none"}, "notes_on_the_results": {"notes": ["Within 1.5 eV of the Fermi level the density of states, per eV and atom and averaged over about 0.1 eV, is highest (1.93) at −1.00 eV. It stays above half of that from −2.23 to −0.63 eV, which reaches beyond those 1.5 eV. Within 1.5 eV of the Fermi level it is lowest (0.48) at +0.20 eV.", "The remaining notes are on the crystal's structure and ground state.", "Another structure of this formula, one from OQMD in space group Imma, lies 31 meV per atom below the crystal."]}, "run_times": {"this_property": ["Our DFT code, r²SCAN single point with density of states, 2 runs (6 atoms, 700 k-points, 4,212-point k-mesh for the density of states): 51 to 54 s each on 16 vCPUs (AMD EPYC).", "Of these, the runs added for the analysis of the shells (methods run: r²SCAN) used 14 vCPU-minutes.", "Of these, the runs added for the analysis of the Fermi level (methods run: r²SCAN) used 14 vCPU-minutes.", "A calculation may also rest on runs that weren't added for it."]}}